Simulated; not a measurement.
{"material": "amorphous La₀.₆Ta₀.₄O₁.₃₈N₀.₃₅ on GaN", "family": "amorphous insulators on GaN and silicon carbide", "design": {"channel": "GaN", "host": "La", "guest": "Ta", "share": 0.4, "nitrogen": 0.2}, "what": "one cell of amorphous La₀.₆Ta₀.₄O₁.₃₈N₀.₃₅", "formula": "La21Ta14N13O47", "method": "Quenched from the melt with the learned potential PET-MAD, which also gave the vibrations, and relaxed with its cell in r²SCAN (our DFT code). The gap with vibrations is from one snapshot, so its difference from the gap at rest is noisy. A gap is at Γ. It passes over one filled level for every 20 anions, and up to as many empty ones that are spread over fewer than ten atoms. The optical permittivity is from r²SCAN in VASP.", "check_against_measurements": {"summary": "Barriers for holes were compared with 18 photoemission values from three groups, mostly of simple oxides on GaN. A change of insulator within one group's values was 0.63 eV off, against 1.03 eV for predicting no change, but among the metal oxides alone it was hardly better than predicting no change. Barriers for electrons failed the same check (1.6 eV off, no better than no change), and oxynitrides, the interface's own dipole and the other properties are unchecked.", "properties": {"barrier for holes": {"bar": "missed, with an error in a change of 0.63 eV, where 0.5 was allowed and predicting no change gives 1.03", "least_change_taken_as_resolved": "0.65 eV"}}, "failed": {"barrier for electrons": "an error in a change of 1.63 eV, against a bar of 0.50 and 1.60 for predicting no change"}}, "known_limit": "Against 12 measured cases on GaN and SiC, ten of this method's conduction edges were within about 0.8 eV, as often high as low. MgO's was about 3 eV too low, and that of an oxide of Al and Ti 1.5 eV too high. So a change in the barrier for electrons between insulators was no better than predicting none.", "caveats": ["By our own rule, a cell is partly crystallised if its cations' strongest Bragg peak is over half a perfect crystal's. Glassy ones have 0.15 to 0.4 of it, and some lie between.", "The hybrid's gaps of these glasses can miss those of real films by about 2 eV either way. Silica's is 9.9 eV against a measured 8.9 (Afanas'ev and Stesmans, 2000), and MgO's barriers on GaN are 2.3 eV for holes and 0.1 for electrons, against a measured 1.2 and 2.8 (Supardan and colleagues, 2019)."], "quench_ps": 13.8, "partly_crystallised": false, "density_g_cm3": 6.958, "optical_permittivity_zz": 4.512, "gap_ev": {"r2scan": 3.121, "hse06": 3.942, "dielectric_dependent_pbe0": 4.47, "dielectric_dependent_pbe0_with_vibrations": 4.154}, "cations": {"La": {"anions_around": 7.0, "median_bond_angstrom": 2.517}, "Ta": {"anions_around": 5.357, "median_bond_angstrom": 1.963}}, "largest_force_left_ev_angstrom": 0.052, "structure_from_learned_potential": {"lattice_angstrom": [[11.574, 0.0, 0.0], [0.0, 11.574, 0.0], [0.0, 0.0, 11.574]], "sites_fractional": [["Ta", 0.3488, 0.5965, 0.7506], ["La", 0.9668, 0.6537, 0.499], ["O", 0.9325, 0.9859, 0.4289], ["La", 0.6382, 0.1124, 0.5599], ["O", 0.0655, 0.4798, 0.9182], ["N", 0.969, 0.6905, 0.9715], ["O", 0.761, 0.5433, 0.4841], ["La", 0.1453, 0.9647, 0.4349], ["O", 0.1775, 0.2696, 0.8049], ["Ta", 0.4918, 0.2609, 0.0953], ["N", 0.4567, 0.7034, 0.6384], ["O", 0.2898, 0.9939, 0.8205], ["La", 0.3611, 0.1775, 0.7517], ["O", 0.2657, 0.5789, 0.8991], ["O", 0.9321, 0.3968, 0.4162], ["O", 0.3905, 0.2244, 0.9663], ["O", 0.3622, 0.2597, 0.2261], ["N", 0.8205, 0.0183, 0.1402], ["O", 0.6012, 0.8212, 0.2867], ["O", 0.5534, 0.262, 0.7049], ["La", 0.0138, 0.1496, 0.7746], ["O", 0.4145, 0.4377, 0.0967], ["Ta", 0.483, 0.7229, 0.2398], ["O", 0.9483, 0.7934, 0.6769], ["La", 0.0094, 0.9621, 0.0667], ["O", 0.1674, 0.2686, 0.3575], ["Ta", 0.4303, 0.4484, 0.2743], ["O", 0.9046, 0.2506, 0.9292], ["O", 0.1242, 0.6103, 0.1306], ["Ta", 0.9186, 0.6434, 0.1402], ["La", 0.8066, 0.8802, 0.2921], ["Ta", 0.2002, 0.1653, 0.2029], ["Ta", 0.9035, 0.9312, 0.5905], ["La", 0.856, 0.6276, 0.8004], ["N", 0.5066, 0.5692, 0.8362], ["O", 0.5778, 0.3595, 0.2224], ["O", 0.1455, 0.2956, 0.1182], ["La", 0.484, 0.004, 0.3211], ["O", 0.9489, 0.2865, 0.6257], ["O", 0.3638, 0.8038, 0.3131], ["O", 0.122, 0.7767, 0.4512], ["La", 0.1369, 0.8634, 0.7492], ["La", 0.2811, 0.6652, 0.4697], ["Ta", 0.8332, 0.3991, 0.5672], ["N", 0.5546, 0.114, 0.1361], ["O", 0.2574, 0.227, 0.5728], ["N", 0.4071, 0.383, 0.4295], ["La", 0.7162, 0.2962, 0.8383], ["O", 0.1396, 0.5287, 0.4758], ["N", 0.5332, 0.5808, 0.3129], ["O", 0.2935, 0.8993, 0.5825], ["O", 0.0628, 0.0908, 0.2504], ["O", 0.808, 0.0392, 0.6632], ["Ta", 0.9344, 0.4039, 0.9882], ["Ta", 0.1285, 0.6514, 0.9797], ["O", 0.0238, 0.9845, 0.876], ["N", 0.7266, 0.2945, 0.5031], ["O", 0.6858, 0.7014, 0.9173], ["O", 0.461, 0.1458, 0.4615], ["O", 0.5384, 0.8987, 0.5178], ["O", 0.9555, 0.5216, 0.6507], ["La", 0.1327, 0.4107, 0.6398], ["Ta", 0.3262, 0.2382, 0.428], ["La", 0.6367, 0.7104, 0.4976], ["La", 0.3585, 0.925, 0.9791], ["O", 0.6981, 0.7014, 0.6864], ["O", 0.9566, 0.805, 0.1797], ["N", 0.343, 0.4533, 0.6825], ["O", 0.7577, 0.6346, 0.1573], ["O", 0.2972, 0.5433, 0.283], ["N", 0.8001, 0.4676, 0.9273], ["N", 0.6892, 0.0587, 0.3448], ["O", 0.8094, 0.8109, 0.4912], ["O", 0.2878, 0.0803, 0.3345], ["La", 0.9291, 0.1938, 0.3926], ["La", 0.2534, 0.3794, 0.9641], ["La", 0.5426, 0.4208, 0.6001], ["Ta", 0.718, 0.128, 0.1995], ["N", 0.0515, 0.9997, 0.6212], ["O", 0.2312, 0.0488, 0.0929], ["O", 0.1961, 0.8027, 0.9631], ["O", 0.7321, 0.4382, 0.6977], ["N", 0.9316, 0.4627, 0.1423], ["O", 0.4725, 0.7234, 0.0812], ["La", 0.7637, 0.4503, 0.293], ["La", 0.6055, 0.5412, 0.0248], ["O", 0.2133, 0.6703, 0.6833], ["La", 0.1006, 0.4584, 0.2826], ["O", 0.8145, 0.2572, 0.2418], ["Ta", 0.5779, 0.7101, 0.7979], ["Ta", 0.4387, 0.8858, 0.6473], ["O", 0.9481, 0.6159, 0.3041], ["O", 0.4757, 0.841, 0.8208], ["O", 0.4952, 0.0321, 0.6949], ["O", 0.6057, 0.3288, 0.9948]]}, "structure_after_r2scan": {"lattice_angstrom": [[11.442, -0.236, 0.044], [-0.236, 11.568, -0.408], [0.044, -0.408, 11.532]], "sites_fractional": [["Ta", 0.3601, 0.5998, 0.7646], ["La", 0.9586, 0.6488, 0.5021], ["O", 0.9108, 0.988, 0.4179], ["La", 0.6427, 0.1138, 0.5559], ["O", 0.0613, 0.4927, 0.9038], ["N", 0.9799, 0.707, 0.989], ["O", 0.7579, 0.5376, 0.4861], ["La", 0.1113, 0.9188, 0.3677], ["O", 0.1793, 0.2714, 0.8002], ["Ta", 0.4855, 0.2505, 0.0788], ["N", 0.4563, 0.7151, 0.6613], ["O", 0.3185, 0.9807, 0.779], ["La", 0.3614, 0.1828, 0.7208], ["O", 0.2781, 0.5708, 0.9123], ["O", 0.9328, 0.4063, 0.4081], ["O", 0.3784, 0.2048, 0.9515], ["O", 0.3577, 0.2327, 0.214], ["N", 0.7984, 1.0, 0.1329], ["O", 0.5616, 0.7952, 0.3207], ["O", 0.5498, 0.2743, 0.697], ["La", 0.0089, 0.1523, 0.7618], ["O", 0.4032, 0.4199, 0.1082], ["Ta", 0.4434, 0.688, 0.2538], ["O", 0.9372, 0.8035, 0.6752], ["La", 0.996, 0.9521, 0.0494], ["O", 0.1583, 0.2681, 0.3473], ["Ta", 0.4445, 0.4317, 0.2778], ["O", 0.9011, 0.2615, 0.9216], ["O", 0.1491, 0.6273, 0.1236], ["Ta", 0.9482, 0.6586, 0.1552], ["La", 0.7737, 0.8694, 0.2803], ["Ta", 0.1933, 0.1651, 0.1935], ["Ta", 0.9013, 0.9344, 0.5814], ["La", 0.8626, 0.6328, 0.8083], ["N", 0.5143, 0.5835, 0.8499], ["O", 0.5768, 0.3358, 0.2193], ["O", 0.142, 0.2912, 0.1129], ["La", 0.4484, 0.9639, 0.3748], ["O", 0.9495, 0.2884, 0.6109], ["O", 0.327, 0.7944, 0.3175], ["O", 0.1178, 0.7836, 0.4989], ["La", 0.1383, 0.8678, 0.7233], ["La", 0.2809, 0.6788, 0.4988], ["Ta", 0.8359, 0.397, 0.5633], ["N", 0.5503, 0.1041, 0.0894], ["O", 0.2311, 0.2441, 0.5684], ["N", 0.4053, 0.3693, 0.4247], ["La", 0.7086, 0.2962, 0.8349], ["O", 0.1463, 0.5305, 0.4826], ["N", 0.5516, 0.563, 0.3088], ["O", 0.3278, 0.8943, 0.563], ["O", 0.049, 0.0834, 0.2346], ["O", 0.8131, 0.0481, 0.6617], ["Ta", 0.9343, 0.4169, 0.9852], ["Ta", 0.1455, 0.6647, 0.9733], ["O", 0.0385, 0.9939, 0.864], ["N", 0.7229, 0.2936, 0.4914], ["O", 0.701, 0.7162, 0.9309], ["O", 0.4305, 0.1402, 0.4981], ["O", 0.5613, 0.9028, 0.5439], ["O", 0.9551, 0.5268, 0.6536], ["La", 0.1346, 0.4264, 0.6495], ["Ta", 0.31, 0.2272, 0.4296], ["La", 0.6358, 0.7069, 0.5005], ["La", 0.3761, 0.9755, 0.9697], ["O", 0.7024, 0.6953, 0.6934], ["O", 0.9788, 0.8279, 0.2114], ["N", 0.3526, 0.4579, 0.684], ["O", 0.7864, 0.66, 0.1837], ["O", 0.3241, 0.5589, 0.2921], ["N", 0.7974, 0.476, 0.9344], ["N", 0.6502, 0.0435, 0.3312], ["O", 0.8127, 0.7994, 0.4773], ["O", 0.2655, 0.0708, 0.3361], ["La", 0.9367, 0.1912, 0.3798], ["La", 0.2497, 0.3764, 0.9624], ["La", 0.5499, 0.4255, 0.5936], ["Ta", 0.6955, 0.1108, 0.1918], ["N", 0.0508, 0.0045, 0.6041], ["O", 0.2161, 0.0426, 0.0807], ["O", 0.215, 0.811, 0.9527], ["O", 0.739, 0.4357, 0.6992], ["N", 0.9398, 0.4758, 0.1453], ["O", 0.4698, 0.697, 0.1004], ["La", 0.763, 0.4364, 0.2904], ["La", 0.614, 0.5558, 0.0308], ["O", 0.2094, 0.6612, 0.7123], ["La", 0.1139, 0.4649, 0.2832], ["O", 0.8052, 0.2404, 0.2382], ["Ta", 0.5908, 0.7235, 0.8124], ["Ta", 0.4498, 0.8999, 0.6736], ["O", 0.0086, 0.6355, 0.3086], ["O", 0.5056, 0.864, 0.8424], ["O", 0.5231, 0.0503, 0.713], ["O", 0.5893, 0.34, 0.9838]]}, "run_times": ["r²SCAN and HSE06 on the channel's crystal in our DFT code (4 atoms): 11 s on 16 vCPUs (Intel Xeon).", "melt, quench and vibrations of the glass with PET-MAD, 6 runs (95 atoms): 1,304 to 1,550 s each on 4 vCPUs (AMD EPYC, Intel Xeon).", "r²SCAN relaxation of the glass in our DFT code, 6 runs (95 atoms): 236 to 1,063 s each on 16 vCPUs (Intel Xeon).", "levels of the glass in our DFT code, once with HSE06 and twice with dielectric-dependent PBE0, 6 runs (95 atoms): 405 to 642 s each on 16 vCPUs (Intel Xeon).", "melt and quench of the insulator on the channel with PET-MAD, 10 runs (277 atoms): 941 to 5,891 s each on 16 vCPUs (AMD EPYC, Intel Xeon).", "r²SCAN relaxation of the stack in our DFT code, 10 runs (367 atoms): 528 to 1,351 s each on 16 vCPUs (Intel Xeon)."]}